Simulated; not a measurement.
{"formula": "FePt2Ag", "space_group": "R-3m", "property": "Bader charges", "method": {"name": "r²SCAN, with Bader's analysis of the density", "program": "our DFT code", "known_error": "In our tests on over 100 crystals, our DFT code's and VASP's mean charges of an element differed by 0.01 e in the median, and by about 0.3 e at most, in perchlorates, where our DFT code's match a calculation with all the electrons."}, "notes": ["A Bader charge is not an oxidation state: in a salt it's usually smaller, and in an alloy it also counts how the atoms share the space.", "Our own script averages the atoms' charges, and gives any maximum of the density on a bond between two like atoms of a non-metal or metalloid to those atoms.", "Electrons between the atoms, as in an electride, count as an atom's unless the density has a maximum there.", "The values leave out spin–orbit coupling.", "The remaining notes are on the crystal's structure and ground state.", "r²SCAN puts the magnetic metals Cr, Fe and Co too low in energy beside many of their compounds, so one that has been made can seem unstable, most of all where that element is among its competing phases.", "r²SCAN can give a metal moments that are too large, or that the real one lacks, and can choose the wrong order."], "caution": "The crystal's structure or ground state is in some doubt; see the notes after the results.", "structure": {"cell": {"a": 2.774, "c": 27.15}, "sites": [["Fe", "3a", 0, 0, 0], ["Pt", "6c", 0, 0, 0.2566], ["Ag", "3b", 0, 0, 0.5]], "relaxed_in": "r²SCAN", "starting_structure": "a calculated one from the Alexandria database"}, "values": {"mean_charges_e": {"Fe": 0.71, "Pt": -0.43, "Ag": 0.15}, "mean_basin_volumes_Å3": {"Fe": 10.6, "Pt": 17.3, "Ag": 15.1}}, "ground_state": {"method": "r²SCAN", "program": "our DFT code", "energy_above_hull_meV_per_atom": 62, "magnetic_order": "ferromagnetic", "kind_of_order_is_decided_in_this_method": false}, "notes_on_the_results": {"notes": ["The remaining notes are on the crystal's structure and ground state.", "The magnetic order is undecided, since the lowest states are too close to rank with confidence."]}, "run_times": {"this_property": ["Our DFT code, r²SCAN single point with Bader charges (4 atoms, 3,456 k-points, spin-polarised): 69 s on 4 vCPUs (AMD EPYC)."]}}